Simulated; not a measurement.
{"formula": "Bi2O2Te", "space_group": "I4/mmm", "property": "point defect", "of": {"defect": "O vacancy"}, "method": {"name": "r²SCAN supercell at one k-point, searched from several starting structures in PBEsol, corrected for its size, and set against HSE06's band edges, with the energies of the states that are stable or nearly so from a larger supercell of 120 atoms", "program": "VASP 6.6.1, with our DFT code for the band edges and the permittivity, and pydefect 0.10.1 for the correction", "known_error": "Seven anion vacancies' levels were 0.6 eV from measured ones on average; formation energies were 0.5 eV off for Schottky and Frenkel pairs, nearly all in halides, and a like calculation of neutral oxygen vacancies was 0.8 eV off; those tests had no larger supercell."}, "notes": ["O₂ is taken as no richer than at 1000 K and 1 bar, and all else is at 0 K.", "The remaining notes are on the crystal's structure and ground state.", "Without spin–orbit coupling, the gap in r²SCAN of a compound of Pb, Bi or Po can be far wider than the real one, as it is in PbTe and Bi₂Te₃.", "With spin–orbit coupling a gap in r²SCAN is usually too narrow, so it needn't be nearer the real one than the gap without."], "caution": "Some of these results are doubtful; see the notes after them.", "structure": {"cell": {"a": 3.989, "c": 12.79}, "sites": [["Bi", "4e", 0, 0, 0.3458], ["O", "4d", 0, 0.5, 0.25], ["Te", "2a", 0, 0, 0]], "relaxed_in": "r²SCAN", "starting_structure": "a calculated one from the Materials Project"}, "values": {"host_band_gap_eV": 0.3, "stable_charges": [2, 1], "further_charges_may_be_stable": true, "transition_levels": [{"charges": "+2/+1", "above_valence_band_eV": null, "below_conduction_band_eV": null}], "formation_energy_with_fermi_level_at_valence_band_top_eV": {"+2": 0.52, "+1": null}, "formation_energy_with_fermi_level_in_mid_gap_eV": 0.82, "growth_for_these_energies": {"favours_the_defect": "most", "chemical_potentials_from_elements_at_0_K_eV": {"O": -2.16}, "in_equilibrium_with": ["elemental Bi", "solid Bi₂Te₃ from the Materials Project"]}, "opposite_growth": {"chemical_potentials_from_elements_at_0_K_eV": {"O": -1.8}, "in_equilibrium_with": ["solid Bi₂O₂(TeO₃) from the Materials Project"], "adds_to_formation_energy_eV": 0.36}}, "ground_state": {"method": "r²SCAN", "program": "our DFT code", "energy_above_hull_meV_per_atom": 0, "magnetic_order": "none"}, "notes_on_the_results": {"notes": ["Charges from +2 to 0 were calculated, in a supercell of 60 atoms whose images lie 11.3 Å apart. There, at one mean-value k-point, away from Γ, VASP relaxed six defect structures with PBEsol, and then, with r²SCAN, the best at each charge that the defect held. A relaxation stops, often at its first step in the second functional, once it is predicted to gain under 4 meV more in the first or 8 meV in the second, and that gain is counted. One that runs out of steps may have up to 50 meV left. The size correction (after Kumagai and Oba) uses a static permittivity taken as 150 to over 200 by axis. In our DFT code's perturbation theory with r²SCAN a polar vibration is too near zero in frequency to fix the permittivity, and that vibration is taken as real and very soft.", "Aligned by the mean electrostatic potential, HSE06's valence-band top lies 0.18 eV below r²SCAN's, and its conduction-band bottom 0.01 eV above r²SCAN's, whose gap is 0.12 eV with the supercell's settings. Spin–orbit coupling is left out, and may narrow that gap by up to about 1 eV. Unless it is said below, a deep level stays put while those edges move, so its depth changes by that edge's shift.", "With r²SCAN, VASP also relaxed the states that are stable or nearly so in a larger supercell, of 120 atoms whose images lie 14.4 Å apart, and corrected them likewise. That changed their energies by −0.03 eV at +2, +0.07 eV at +1 and +0.11 eV at 0. The results include those changes, while the structures and any other state's energy are the first cell's. Counting from the valence-band top, the first cell alone gave (+2/0) unsettled at 0.28 eV.", "The level (+2/+1) isn't settled: at a charge of +1, not every starting structure settled in the search for a distortion that traps its electron. It isn't known whether the defect can turn negative.", "At a charge of +2, its 4 nearest Bi (at first 2.34 Å away) move about 0.3 Å outwards, and its 4 nearest O (at first 2.82 Å away) move by under 0.05 Å on average.", "At a charge of 0 it or the atoms near it can rearrange, but the best such structure that was found misses being stable by 0.11 eV where it comes nearest: its 4 nearest Bi (at first 2.34 Å away) move by up to 0.2 Å outwards and 0.2 Å inwards, and its 4 nearest O (at first 2.82 Å away) move about 0.05 Å outwards.", "These further numbers aren't settled. By r²SCAN's own states, at +2, +1 and 0, (+1/0) lies 0.01 eV inside the valence band, and (+2/+1) lies 0.42 eV inside the conduction band. A carrier in a wide orbital is counted from its band edge there, and moves with it from r²SCAN to HSE06. The energy of so spread a hole depends on the cell. At its one k-point, the perfect crystal's highest filled level lies 0.21 eV below the valence-band top.", "Whether a charge more negative than +1 is stable isn't known, since that turns on an energy that this method can't give.", "These numbers aren't settled, and are only for information. With the Fermi level at the valence-band top, the formation energy came out at 0.81 eV or less at a charge of +1 and 1.11 eV or less at 0. A bound isn't a run's energy, but that of the next charge with a weakly bound carrier added."]}, "run_times": {"this_property": ["Our DFT code, r²SCAN single point, 2 runs (5 atoms): 4 s (100 k-points) and 6 s (400 k-points) on 4 vCPUs (AMD EPYC).", "Our DFT code, HSE06 single point with band energies (5 atoms, 147 k-points, bands at 5 k-points): 6.8 min on 16 vCPUs (AMD EPYC).", "Our DFT code, r²SCAN single point with band energies (5 atoms, 243 k-points, bands at 4 k-points): 5 s on 4 vCPUs (AMD EPYC).", "Our DFT code, r²SCAN DFPT Γ-point phonons, permittivity and Born charges with their ground state (5 atoms, 243 k-points, 1,125-point k-mesh for the density and further k-points of its own for the field's response): 35 s on 16 vCPUs (AMD EPYC).", "Our DFT code, r²SCAN DFPT Γ-point phonons with their ground state (5 atoms, 972 k-points): 31 s on 16 vCPUs (AMD EPYC).", "pydefect, finite-size charge corrections, 8 runs: 2 to 3 s each on 4 vCPUs, summing to 19 s.", "Its runs, timed or not, include those on the perfect crystal, and any on an element, but not those behind its hull of competing phases."]}}